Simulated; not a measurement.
{"formula": "IrPd7Pt4", "space_group": "P-3m1", "property": "relaxed structure and formation energy", "method": {"name": "r²SCAN", "program": "dft", "known_error": "On alloys and other crystals with few anions or none in our tests, it missed measured formation enthalpies by 0.05 eV per atom and volumes by 1.5% on average. Its competing phases and elements may have used any of our builds. Put on one zero, their energies agreed within 0.13 meV per atom in nine of ten, but about one magnetic run in fifty ended in another state."}, "notes": ["A learned potential took the relaxation's first steps, and DFT finished it. No distortion of lower symmetry was looked for, except any that an order of spins or orbitals brings, so the crystal may be unstable against one.", "The values with spin–orbit coupling rest on a further run, with no atom moved and the spins started along c. All the others leave it out.", "The hull is built from a list of measured and predicted phases of these elements, in the same method. Most of those were relaxed by a learned potential and then loosely by DFT, which in a few left the potential's cell as it was.", "In our tests the cohesive energies of 22 transition metals missed by 0.4 eV per atom on average, and a compound carries its elements' errors in proportion.", "The states at the Fermi level are averaged over about 0.1 eV.", "A label such as Pd1 counts that element's sites, in the structure's order.", "The formation energy is relative to fcc Ir, fcc Pd (ferromagnetic in r²SCAN, unlike the real metal; the moments lower that metal by about 10 meV per Pd atom) and fcc Pt.", "Our list of phases has no other structure of this formula, so none was compared."], "caution": "Some of these results are doubtful; see the notes after them.", "values": {"formation_energy_eV_per_atom": -0.007, "energy_above_hull_meV_per_atom": 24, "cohesive_energy_eV_per_atom": 4.89, "band_gap_eV": 0.0, "states_at_fermi_level_per_eV_per_atom": 1.54, "unenhanced_sommerfeld_coefficient_mJ_per_K2_per_mol_of_atoms": 3.63, "density_g_per_cm3": 15.9, "volume_Å3_per_atom": 14.95, "magnetic_order": "ferromagnetic", "kind_of_order_is_decided_in_this_method": false, "net_moment_μB_per_formula_unit": 1.91, "formation_energy_with_spin_orbit_eV_per_atom": -0.012, "band_gap_with_spin_orbit_eV": 0.0, "states_at_fermi_level_with_spin_orbit_per_eV_per_atom": 1.55, "dimensions_of_bonding": 3, "is_polar": false, "nearest_neighbours_Å": {"Ir–Pd": 2.71, "Pd–Pd": 2.76, "Pt–Pt": 2.76}, "neighbours": {"Ir": "6 Pd at 2.71 Å and 6 Ir at 2.76 Å [cuboctahedron]", "Pd1": "6 Pd at 2.76 Å and 6 Pt at 2.79 Å [cuboctahedron]", "Pd2 and Pd4": "9 Pd at 2.76 Å and 3 Pt at 2.79 to 2.80 Å [cuboctahedron]", "Pd3": "3 Ir at 2.71 Å, 6 Pd at 2.76 Å and 3 Pt at 2.79 Å [cuboctahedron]", "Pt1 and Pt2": "6 Pt at 2.76 Å and 6 Pd at 2.79 to 2.80 Å [cuboctahedron]"}, "lowest_mixture_of_other_formulas": [{"formula": "Pd5Pt3", "space_group": "R-3m", "share_of_atoms": 0.833, "formation_energy_eV_per_atom": -0.035, "structure_is_from": "Alexandria"}, {"formula": "Pd3Pt", "space_group": "Cmmm", "share_of_atoms": 0.083, "formation_energy_eV_per_atom": -0.026, "structure_is_by_analogy": true}, {"formula": "Ir", "share_of_atoms": 0.083}], "energy_above_that_mixture_meV_per_atom": 24}, "structure": {"cell": {"a": 2.757, "c": 27.252}, "sites": [["Ir", "1a", 0, 0, 0], ["Pd", "1b", 0, 0, 0.5], ["Pd", "2c", 0, 0, 0.249], ["Pd", "2d", "1/3", "2/3", 0.0804], ["Pd", "2d", "1/3", "2/3", 0.3319], ["Pt", "2d", "1/3", "2/3", 0.5839], ["Pt", "2d", "1/3", "2/3", 0.8355]], "relaxed_in": "r²SCAN", "before_relaxation": {"source": "a calculated one from the Alexandria database", "space_group": "P-3m1", "cell": {"a": 2.781, "c": 27.491}, "sites": [["Ir", "1a", 0, 0, 0], ["Pd", "1b", 0, 0, 0.5], ["Pd", "2c", 0, 0, 0.249], ["Pd", "2d", "1/3", "2/3", 0.0804], ["Pd", "2d", "1/3", "2/3", 0.3321], ["Pt", "2d", "1/3", "2/3", 0.5838], ["Pt", "2d", "1/3", "2/3", 0.8355]]}}, "notes_on_the_results": {"notes": ["The magnetic order is undecided, since the lowest states are too close to rank with confidence. DFT often gives a metal weak moments that the real one lacks, so this one's may not be real.", "Spin–orbit coupling takes its largest spin moment from 0.37 to 0.20 μB."]}, "run_times": {"relaxation_and_ground_state": ["The learned potential PET-MAD, first guess at the structure, which DFT may not use (12 atoms): 20 s on 4 vCPUs (AMD EPYC).", "r²SCAN single point, 40 runs (12 atoms): from 12 s (225 k-points, light settings) to 1.7 min (225 k-points, spin-polarised, light settings) on 4 vCPUs (AMD EPYC), summing to 32 min.", "r²SCAN single point, 13 runs (spin-polarised): from 15 s (12 atoms, 392 k-points, light settings) to 55 s (12 atoms, 648 k-points) on 16 vCPUs, summing to 7.0 min.", "r²SCAN relaxation, 3 runs (12 atoms): from 17 s (648 k-points, 4 steps) to 22 s (225 k-points, spin-polarised, 6 steps) on 16 vCPUs, summing to 59 s.", "r²SCAN single point, 9 runs (24 atoms, 196 k-points, spin-polarised, light settings): 94 s to 2.9 min each on 16 vCPUs, summing to 18 min.", "r²SCAN single point with band energies (12 atoms, 648 k-points, bands at 122 k-points, spin-polarised): 37 s on 16 vCPUs (AMD EPYC).", "r²SCAN single point with density of states (12 atoms, 144 k-points, 1,152-point k-mesh for the density of states, spin-polarised): 20 s on 16 vCPUs (AMD EPYC).", "r²SCAN+SOC single point with density of states (12 atoms, 144 k-points, 1,152-point k-mesh for the density of states): 63 s on 16 vCPUs (AMD EPYC).", "Together these used 9.6 vCPU-hours."]}}